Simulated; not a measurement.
{"formula": "La3SbSe6", "space_group": "Cmc2_1", "property": "spin–orbit splittings at the band edges", "method": {"name": "r²SCAN with spin–orbit coupling", "program": "dft", "known_error": "In our tests on 11 semiconductors with no atom heavier than tellurium, r²SCAN's split-off energies were typically 5% under the measured ones (in Carrier and Wei, arXiv:cond-mat/0403409), while its gaps are usually too narrow, and its spin splittings have had only one test against measurement (Sakano et al., arXiv:1205.3005)."}, "notes": ["The bands, and so the gap, were made self-consistent with spin–orbit coupling, with no atom moved.", "Coordinates of k are in the reciprocal axes of the conventional cell.", "The remaining notes are on the crystal's structure and ground state.", "The gap in r²SCAN+rVV10 is typically 20 to 30% too narrow, by our tests."], "structure": {"cell": {"a": 11.512, "b": 14.414, "c": 7.29}, "sites": [["La", "4a", 0, 0.098, 0], ["La", "8b", 0.1837, 0.3997, 0.0967], ["Sb", "4a", 0, 0.3242, 0.6155], ["Se", "4a", 0, 0.2663, 0.2505], ["Se", "4a", 0, 0.49, 0.8537], ["Se", "8b", 0.1643, 0.0294, 0.2967], ["Se", "8b", 0.1649, 0.2398, 0.801]], "relaxed_in": "r²SCAN+rVV10", "starting_structure": "a calculated one from the Alexandria database"}, "values": {"r²SCAN_gap_without_the_coupling_eV": 1.39, "r²SCAN_gap_with_the_coupling_eV": 1.36, "valence_top_at": "near k = (0.13, 1, 0.23)", "conduction_bottom_at": "near k = (0, 0, 0.29)", "valence_spin_splitting_meV": 14, "conduction_spin_splitting_meV": 0}, "ground_state": {"method": "r²SCAN+rVV10", "program": "dft", "energy_above_hull_meV_per_atom": 63, "magnetic_order": "none"}, "notes_on_the_results": {"notes": ["Without the coupling, neither edge is a threefold level that lies clear of the other bands, so no split-off energy is given.", "Spins at the valence edge: the band's two branches lie 14 meV apart, with their spins along [0 1 0]. The edge is a valley away from the k-points at which time reversal makes them meet, so it has no linear coefficient. Of such points the band comes nearest to the edge at the zone-boundary point k = (0.5, 0.5, 0), 29 meV lower, near which its branches part by 2αk, with α of 0.08 eV Å roughly along [1 −2 0], under 0.05 along [0 0 1], and next to nothing at right angles to both.", "Spins at the conduction edge: the band's two branches lie within 1 meV of each other. The edge lies 0.180 Å⁻¹ from the zone-boundary point k = (0, 0, 0.5), where time reversal makes them meet, and 174 meV lower than the band there. That is more than the splitting, so the edge has been moved by something else, and no linear coefficient describes it."]}, "run_times": {"this_property": ["r²SCAN single point, 2 runs (20 atoms): 22 s (16 k-points) and 58 s (72 k-points) on 4 vCPUs.", "r²SCAN single point with band energies, 2 runs (20 atoms, 16 k-points): 28 s (bands at 37 k-points) and 36 s (bands at 48 k-points) on 16 vCPUs (AMD EPYC).", "r²SCAN single point with band energies (20 atoms, 16 k-points, bands at 11 k-points): 45 s on 4 vCPUs (AMD EPYC).", "r²SCAN+SOC single point with band energies (20 atoms, 16 k-points, with a search for the band edges over many further k-points): 3.8 min on 16 vCPUs (AMD EPYC).", "Together these used 85 vCPU-minutes."]}}